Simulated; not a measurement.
{"formula": "PrOs4B4", "space_group": "P4_2/n", "property": "surface energy and work function", "of": {"face": "(1 0 0)", "termination": "B, with B at 0.41 Å and Os at 0.56 Å beneath it as cut"}, "method": {"name": "r²SCAN on a slab", "program": "our DFT code", "known_error": "In our r²SCAN tests, work functions were 0.2 eV too low on average and up to 0.7 (37 faces of 16 crystals), and five elements' mean surface energies within 21% of measurement; compounds' are untested."}, "notes": ["The surface stress is rough: in our test on one face of a metal, it went from 0.8 to 1.9 N/m with the mesh and the thickness.", "The slab is bare and stoichiometric. A learned potential (PET-OMat) chose its cut and starting positions, from which r²SCAN relaxed it. A reconstruction may have been missed, and no other thickness was tried.", "The values leave out spin–orbit coupling.", "The remaining notes are on the crystal's structure and ground state.", "Pr is calculated as trivalent, with its 4f electrons held in the core, so their moment and levels are left out. Its PAW file is pslibrary's, regenerated with an added f projector that was set by agreement with VASP.", "The ground state's values with spin–orbit coupling are our DFT code's without it, plus the changes that VASP finds in r²SCAN, since our DFT code can't add it with our PAW files that hold 4f electrons in the core."], "structure": {"origin_choice": 2, "cell": {"a": 7.613, "c": 3.986}, "sites": [["Pr", "2a", 0.25, 0.25, 0.25], ["Os", "8g", 0.1044, 0.6442, 0.1395], ["B", "8g", 0.0314, 0.9145, 0.1406]], "relaxed_in": "r²SCAN", "starting_structure": "a calculated one from the Materials Project", "slab": {"atoms": 36, "thickness_A": 15.2, "surface_cell": {"a": 3.99, "b": 7.61, "gamma": 90.0}}}, "values": {"surface_energy_J_per_m2": 2.46, "work_function_eV": 5.09, "tensile_surface_stress_averaged_over_directions_N_per_m": -0.1, "outer_atoms_move_out_from_slab_middle_A": {"B": -0.34}}, "ground_state": {"method": "r²SCAN", "program": "our DFT code", "energy_above_hull_meV_per_atom": 0, "magnetic_order_without_4f_moments": "none"}, "notes_on_the_results": {"notes": ["The cut breaks 13.2 Os–B (2.16 Å), 13.2 Pr–B (2.93 to 3.08 Å), 13.2 Pr–Os (3.22 to 3.23 Å), 6.6 B–B (1.78 Å) and 6.6 Os–Os (2.93 Å) bonds per nm², besides 6.6 Pr–B (3.47 Å) contacts, for the two new faces together.", "Another cut of this face gives 2.46 J/m²."]}, "run_times": {"this_property": ["The learned potential PET-OMat, first guess at the structure, which DFT may not use (18 atoms): 6 s on 4 vCPUs (Intel Xeon).", "The learned potential PET-OMat, screening and relaxations of candidate slabs, 3 runs (at most 112 atoms): from 89 s (1 face) to 7.3 min (13 faces) on 16 vCPUs, summing to 11 min.", "Our DFT code, r²SCAN relaxation in a fixed cell, 5 runs (cell with vacuum): from 76 s (54 atoms, 25 k-points, 8 steps) to 2.2 min (72 atoms, 25 k-points, 7 steps) on 16 vCPUs (Intel Xeon), summing to 8.8 min.", "Our DFT code, r²SCAN single point, 10 runs: from 19 s (18 atoms, 1,008 k-points) to 2.3 min (36 atoms, 546 k-points) on 16 vCPUs, summing to 13 min.", "Together these used 8.6 vCPU-hours.", "These runs were for 5 cuts of its faces together."]}}